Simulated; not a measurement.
{"formula": "Rb2Sr2US6", "space_group": "C2/m", "property": "spin–orbit splittings at the band edges", "method": {"name": "r²SCAN with spin–orbit coupling", "program": "dft", "known_error": "In our tests on 11 semiconductors with no atom heavier than tellurium, r²SCAN's split-off energies were typically 5% under the measured ones (in Carrier and Wei, arXiv:cond-mat/0403409), while its gaps are usually too narrow, and its spin splittings have had only one test against measurement (Sakano et al., arXiv:1205.3005)."}, "notes": ["The bands, and so the gap, were made self-consistent with spin–orbit coupling, with no atom moved.", "The crystal has an inversion, which with time reversal keeps every level twofold, so no band's spins are split.", "Coordinates of k are in the reciprocal axes of the conventional cell.", "The remaining notes are on the crystal's structure and ground state.", "The gap in r²SCAN+rVV10 is typically 20 to 30% too narrow, by our tests.", "With spin–orbit coupling a gap in r²SCAN+rVV10 is usually too narrow, so it needn't be nearer the real one than the gap without."], "structure": {"cell": {"a": 7.329, "b": 12.372, "c": 8.024, "beta": 108.38}, "sites": [["Rb", "4g", 0, 0.1773, 0], ["Sr", "4h", 0, 0.3358, 0.5], ["U", "2c", 0, 0, 0.5], ["S", "4i", 0.2194, 0, 0.3061], ["S", "8j", 0.2127, 0.1474, 0.6931]], "relaxed_in": "r²SCAN+rVV10", "starting_structure": "a calculated one from the Alexandria database"}, "values": {"r²SCAN_gap_without_the_coupling_eV": 1.26, "r²SCAN_gap_with_the_coupling_eV": 1.11, "valence_top_at": "zone-boundary point k = (0, 1, 0)", "conduction_bottom_at": "Γ", "valence_spin_splitting_meV": 0, "valence_spin_splitting_coefficient_α_eV_Å": 0, "conduction_spin_splitting_meV": 0, "conduction_spin_splitting_coefficient_α_eV_Å": 0}, "ground_state": {"method": "r²SCAN+rVV10", "program": "dft", "energy_above_hull_meV_per_atom": 51, "magnetic_order": "none"}, "notes_on_the_results": {"notes": ["Without the coupling, neither edge is a threefold level that lies clear of the other bands, so no split-off energy is given."]}, "run_times": {"this_property": ["r²SCAN single point, 2 runs (11 atoms): 9 s (30 k-points) and 15 s (108 k-points) on 4 vCPUs (AMD EPYC).", "r²SCAN single point with band energies (11 atoms, 30 k-points, bands at 78 k-points): 7 s on 16 vCPUs (AMD EPYC).", "r²SCAN single point with band energies, 2 runs (11 atoms, 30 k-points): 20 s (bands at 47 k-points) and 20 s (bands at 34 k-points) on 4 vCPUs (AMD EPYC).", "r²SCAN+SOC single point with band energies (11 atoms, 30 k-points, with a search for the band edges over many further k-points): 13 s on 16 vCPUs (AMD EPYC).", "Together these used 9.6 vCPU-minutes."]}}